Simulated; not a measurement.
{"material": "Pb on 3C-SiC(110)", "family": "contacts to silicon carbide", "design": {"semiconductor": "3C-SiC", "face": "(110)", "contact": "Pb"}, "name": "Pb on 3C-SiC(110)", "semiconductor": "3C-SiC", "semiconductor_face": "(110)", "contact": "Pb", "contact_structure": "fcc", "contact_space_group": "Fm-3m", "spin": "none, so any magnetic order is left out", "terminating_element": null, "segregated_element": null, "method": "Periodic cells of alternating semiconductor and contact, each with two interfaces and its own orientation of the contact, which takes the strain. The learned potential PET-MAD chose each cell's endings and arrangement. Our DFT code then relaxed all but the semiconductor's middle in r²SCAN (PAW, 480 eV). A barrier joins r²SCAN's Fermi level to the bulk's HSE06 band edges through the electrostatic potential in that middle, with spin–orbit coupling in the valence edge. It and the interface energy are means of the cell's two interfaces. The interface energy is against the bulk semiconductor and the strained contact, whose strain energy is the learned potential's, at the chemical potentials given, which are in the middle of any range that is left free, and against the pure element for any added atoms. That with no reservoir has each cell at the potentials that favour it least, of those that the two crystals allow. A relaxation has settled once its forces are under 0.12 eV/Å and the next step promises under 0.03 eV, or once they are under 0.35 eV/Å and two steps have gained under 0.03 eV.", "check_against_measurements": {"summary": "This method failed its comparison with measurements on such contacts. Against 8 published barriers of cleanly laid or reacted contacts on bare 6H-SiC, it was 0.39 eV off (root mean square), and 0.18 eV too high on average. Seven more, on oxygen-covered 3C-SiC, were 0.71 eV too low. Over all 15, the difference between two contacts was 0.51 eV off, which is worse than the 0.41 eV of predicting none, and had the right sign in only 12 of 23 pairs that differ by 0.2 eV or more. Most compounds, and interface energies, are unchecked. The calculated gaps are 0.11 to 0.14 eV under the measured ones in Hara's thesis (Kyoto University). So these values are this method's, and aren't known to be a real contact's.", "properties": {}}, "notes": ["every interface is clean and at 0 K; the search lets the outer 3 to 4 Å of each crystal mix, which for a reactive metal can take up most or all of the contact, as that may be only 11 Å thick", "the search is short and can miss the lowest arrangement, and the barriers have no image lowering or band bending", "the k-mesh is shifted to leave out the zone's centre, so states at a band's very edge aren't sampled; a negative barrier means that the Fermi level lies in the band, and its size is rough", "VASP supplied the band edges' small steps from the k-mesh to the true extrema, and the spin–orbit shift"], "electron_barrier_eV": 0.52, "hole_barrier_eV": 1.7, "hse06_band_gap_eV": 2.22, "interface_energy_J_per_m2": 2.28, "interface_energy_with_no_reservoir_J_per_m2": 2.28, "values_are": "means over the cells", "cells_without_a_result": 0, "barrier_standard_error_eV": 0.16, "barrier_standard_error_is": "from the 0.27 eV by which such a contact's cells usually scatter", "chemical_potentials_against_the_elements_eV": {"Si": -0.36, "C": -0.36, "Pb": 0.0}, "cells": [{"contact_face": "(111)", "contact_strains_percent": [0.6, -1.4], "area_angstrom2": 53.6, "formula": "C48Pb23Si48", "electron_barrier_eV": 0.47, "hole_barrier_eV": 1.75, "interface_energy_J_per_m2": 2.3, "k_mesh": [6, 4, 1], "largest_force_eV_per_angstrom": 0.061, "relaxation_settled": true, "thickest_mixed_layer_angstrom": 0.0, "contact_atoms": 23, "contact_atoms_over_3.6_angstrom_from_the_semiconductors": 15, "structure_from_the_learned_potential": {"lattice_angstrom": [[-6.157, 0.0, 0.0], [-3.079, -8.707, 0.0], [-1.743, -3.958, 32.805]], "species": ["Pb", "Pb", "Pb", "Pb", "Pb", "Pb", "Pb", "Pb", "Pb", "C", "C", "C", "C", "Si", "Si", "Si", "Si", "C", "C", "C", "C", "Si", "Si", "Si", "Si", "Si", "C", "Si", "C", "Si", "C", "Si", "C", "Si", "C", "Si", "C", "Si", "C", "Si", "C", "Si", "C", "Si", "C", "Si", "C", "Si", "C", "Si", "C", "Si", "C", "Si", "C", "Si", "C", "Si", "C", "Si", "C", "Si", "C", "Si", "C", "Si", "C", "Si", "C", "Si", "C", "Si", "C", "Si", "C", "Si", "C", "Si", "C", "Si", "C", "Si", "C", "Si", "C", "Si", "C", "Si", "C", "Si", "Si", "Si", "Si", "C", "C", "C", "C", "Si", "Si", "Si", "Si", "C", "C", "C", "C", "Pb", "Pb", "Pb", "Pb", "Pb", "Pb", "Pb", "Pb", "Pb", "Pb", "Pb", "Pb", "Pb", "Pb"], "cartesian_positions_angstrom": [[-6.239, -6.919, -13.642], [-6.158, -3.5, -13.644], [-3.128, -1.688, -13.364], [-3.147, -5.289, -13.415], [-6.181, -0.096, -13.518], [-3.055, -3.928, -10.34], [-6.17, -8.38, -10.401], [-3.092, -8.254, -10.297], [-6.134, -3.957, -10.344], [-6.153, -5.47, -8.471], [-3.074, -5.442, -8.45], [-6.163, -1.098, -8.461], [-3.084, -1.11, -8.456], [-7.703, -6.485, -8.435], [-4.603, -6.484, -8.435], [-1.54, -2.133, -8.431], [-4.628, -2.134, -8.431], [-4.617, -7.628, -6.938], [-1.536, -3.275, -6.936], [-7.696, -7.628, -6.938], [-4.62, -3.275, -6.936], [-3.077, -4.354, -6.934], [-6.157, -8.712, -6.942], [-6.156, -4.364, -6.944], [-3.078, -8.713, -6.935], [-7.697, -6.528, -5.386], [-6.157, -1.088, -5.389], [-4.617, -6.529, -5.386], [-3.078, -1.088, -5.392], [-4.618, -2.175, -5.386], [-6.157, -5.443, -5.394], [-1.538, -2.175, -5.386], [-3.078, -5.441, -5.39], [-6.157, -4.354, -3.848], [-7.696, -7.619, -3.848], [-3.079, -4.354, -3.848], [-4.618, -7.619, -3.848], [-3.079, 0.0, -3.848], [-4.618, -3.265, -3.848], [0.0, 0.0, -3.848], [-1.539, -3.265, -3.848], [-4.618, -2.177, -2.309], [-6.157, -5.442, -2.309], [-1.539, -2.177, -2.309], [-3.079, -5.442, -2.309], [-4.618, -6.531, -2.309], [-3.079, -1.088, -2.309], [-7.696, -6.531, -2.309], [-6.157, -1.088, -2.309], [-3.079, 0.0, -0.77], [-4.618, -3.265, -0.77], [0.0, 0.0, -0.77], [-1.539, -3.265, -0.77], [-3.079, -4.354, -0.77], [-4.618, -7.619, -0.77], [-6.157, -4.354, -0.77], [-7.696, -7.619, -0.77], [-4.618, -6.531, 0.77], [-3.079, -1.088, 0.77], [-7.696, -6.531, 0.77], [-6.157, -1.088, 0.77], [-1.539, -2.177, 0.77], [-3.079, -5.442, 0.77], [-4.618, -2.177, 0.77], [-6.157, -5.442, 0.77], [-3.079, -4.354, 2.309], [-4.618, -7.619, 2.309], [-6.157, -4.354, 2.309], [-7.696, -7.619, 2.309], [0.0, 0.0, 2.309], [-1.539, -3.265, 2.309], [-3.079, 0.0, 2.309], [-4.618, -3.265, 2.309], [-1.539, -2.177, 3.848], [-3.079, -5.442, 3.848], [-4.618, -2.177, 3.848], [-6.157, -5.442, 3.848], [-7.696, -6.531, 3.848], [-6.157, -1.088, 3.848], [-4.618, -6.531, 3.848], [-3.079, -1.088, 3.848], [0.001, 0.0, 5.388], [-1.539, -3.266, 5.391], [-3.079, 0.001, 5.387], [-4.618, -3.265, 5.389], [-6.156, -4.353, 5.387], [-7.697, -7.619, 5.389], [-3.079, -4.352, 5.386], [-4.617, -7.621, 5.393], [-4.618, -2.183, 6.937], [-4.618, -6.541, 6.944], [-1.539, -2.182, 6.943], [-7.697, -6.533, 6.934], [-6.156, -1.098, 6.939], [-6.155, -5.454, 6.935], [-3.081, -5.453, 6.934], [-3.078, -1.098, 6.938], [-6.156, -4.312, 8.43], [-3.086, -4.312, 8.429], [-3.068, -8.664, 8.435], [-6.167, -8.665, 8.436], [-1.543, -3.288, 8.457], [-4.622, -3.279, 8.462], [-4.618, -7.648, 8.47], [-7.696, -7.622, 8.45], [-4.615, -6.129, 10.343], [-4.629, -1.723, 10.299], [-1.551, -1.844, 10.392], [-7.694, -6.091, 10.32], [-4.691, -2.316, 13.52], [-7.787, -7.476, 13.334], [-7.768, -3.89, 13.293], [-4.678, -5.729, 13.649], [-1.602, -0.42, 13.637], [-3.881, -4.06, 16.509], [-6.983, -2.347, 16.337], [-3.862, -0.559, 16.352], [-3.916, -7.535, 16.526], [-6.981, -5.79, 16.256]]}, "structure_relaxed_in_r2scan": {"lattice_angstrom": [[-6.157, 0.0, 0.0], [-3.079, -8.707, 0.0], [-1.716, -3.498, 32.813]], "species": ["Pb", "Pb", "Pb", "Pb", "Pb", "Pb", "Pb", "Pb", "Pb", "C", "C", "C", "C", "Si", "Si", "Si", "Si", "C", "C", "C", "C", "Si", "Si", "Si", "Si", "Si", "C", "Si", "C", "Si", "C", "Si", "C", "Si", "C", "Si", "C", "Si", "C", "Si", "C", "Si", "C", "Si", "C", "Si", "C", "Si", "C", "Si", "C", "Si", "C", "Si", "C", "Si", "C", "Si", "C", "Si", "C", "Si", "C", "Si", "C", "Si", "C", "Si", "C", "Si", "C", "Si", "C", "Si", "C", "Si", "C", "Si", "C", "Si", "C", "Si", "C", "Si", "C", "Si", "C", "Si", "C", "Si", "Si", "Si", "Si", "C", "C", "C", "C", "Si", "Si", "Si", "Si", "C", "C", "C", "C", "Pb", "Pb", "Pb", "Pb", "Pb", "Pb", "Pb", "Pb", "Pb", "Pb", "Pb", "Pb", "Pb", "Pb"], "cartesian_positions_angstrom": [[-6.41, -7.019, -13.595], [-6.437, -3.642, -13.648], [-3.363, -1.787, -13.299], [-3.376, -5.342, -13.257], [-6.381, -0.096, -13.464], [-3.1, -3.922, -10.322], [-6.19, -8.352, -10.4], [-3.1, -8.229, -10.28], [-6.182, -3.922, -10.332], [-6.158, -5.481, -8.486], [-3.078, -5.432, -8.445], [-6.158, -1.099, -8.465], [-3.077, -1.103, -8.469], [-7.716, -6.488, -8.439], [-4.596, -6.488, -8.441], [-1.538, -2.138, -8.444], [-4.618, -2.135, -8.445], [-4.618, -7.626, -6.933], [-1.536, -3.273, -6.932], [-7.698, -7.627, -6.931], [-4.624, -3.272, -6.935], [-3.079, -4.35, -6.929], [-6.157, -8.713, -6.944], [-6.158, -4.369, -6.946], [-3.08, -8.714, -6.934], [-7.697, -6.531, -5.389], [-6.158, -1.088, -5.386], [-4.617, -6.531, -5.39], [-3.079, -1.09, -5.391], [-4.621, -2.177, -5.39], [-6.157, -5.444, -5.392], [-1.537, -2.177, -5.39], [-3.078, -5.441, -5.385], [-6.157, -4.354, -3.848], [-7.696, -7.619, -3.848], [-3.079, -4.354, -3.848], [-4.618, -7.619, -3.848], [-3.079, 0.0, -3.848], [-4.618, -3.265, -3.848], [0.0, 0.0, -3.848], [-1.539, -3.265, -3.848], [-4.618, -2.177, -2.309], [-6.157, -5.442, -2.309], [-1.539, -2.177, -2.309], [-3.079, -5.442, -2.309], [-4.618, -6.531, -2.309], [-3.079, -1.088, -2.309], [-7.696, -6.531, -2.309], [-6.157, -1.088, -2.309], [-3.079, 0.0, -0.77], [-4.618, -3.265, -0.77], [0.0, 0.0, -0.77], [-1.539, -3.265, -0.77], [-3.079, -4.354, -0.77], [-4.618, -7.619, -0.77], [-6.157, -4.354, -0.77], [-7.696, -7.619, -0.77], [-4.618, -6.531, 0.77], [-3.079, -1.088, 0.77], [-7.696, -6.531, 0.77], [-6.157, -1.088, 0.77], [-1.539, -2.177, 0.77], [-3.079, -5.442, 0.77], [-4.618, -2.177, 0.77], [-6.157, -5.442, 0.77], [-3.079, -4.354, 2.309], [-4.618, -7.619, 2.309], [-6.157, -4.354, 2.309], [-7.696, -7.619, 2.309], [0.0, 0.0, 2.309], [-1.539, -3.265, 2.309], [-3.079, 0.0, 2.309], [-4.618, -3.265, 2.309], [-1.539, -2.177, 3.848], [-3.079, -5.442, 3.848], [-4.618, -2.177, 3.848], [-6.157, -5.442, 3.848], [-7.696, -6.531, 3.848], [-6.157, -1.088, 3.848], [-4.618, -6.531, 3.848], [-3.079, -1.088, 3.848], [0.001, -0.0, 5.39], [-1.54, -3.265, 5.393], [-3.08, -0.0, 5.39], [-4.618, -3.263, 5.389], [-6.155, -4.352, 5.388], [-7.697, -7.617, 5.383], [-3.082, -4.352, 5.388], [-4.618, -7.621, 5.395], [-4.619, -2.187, 6.938], [-4.618, -6.546, 6.953], [-1.54, -2.174, 6.943], [-7.696, -6.525, 6.922], [-6.155, -1.095, 6.934], [-6.153, -5.447, 6.93], [-3.085, -5.447, 6.933], [-3.083, -1.094, 6.935], [-6.165, -4.31, 8.438], [-3.072, -4.307, 8.438], [-3.056, -8.66, 8.439], [-6.176, -8.659, 8.441], [-1.539, -3.266, 8.468], [-4.62, -3.288, 8.479], [-4.615, -7.652, 8.502], [-7.696, -7.604, 8.436], [-4.642, -6.117, 10.373], [-4.647, -1.674, 10.255], [-1.577, -1.835, 10.417], [-7.713, -6.064, 10.27], [-4.634, -2.096, 13.406], [-7.731, -7.293, 13.214], [-7.691, -3.797, 13.312], [-4.585, -5.622, 13.793], [-1.517, -0.345, 13.629], [-4.059, -4.112, 16.696], [-7.165, -2.317, 16.228], [-4.15, -0.56, 16.369], [-4.175, -7.625, 16.558], [-7.181, -5.717, 16.204]]}}, {"contact_face": "(110)", "contact_strains_percent": [0.6, 0.6], "area_angstrom2": 53.6, "formula": "C48Pb25Si48", "electron_barrier_eV": 0.57, "hole_barrier_eV": 1.65, "interface_energy_J_per_m2": 2.36, "k_mesh": [4, 4, 1], "largest_force_eV_per_angstrom": 0.091, "relaxation_settled": true, "thickest_mixed_layer_angstrom": 0.0, "contact_atoms": 25, "contact_atoms_over_3.6_angstrom_from_the_semiconductors": 17, "structure_from_the_learned_potential": {"lattice_angstrom": [[6.157, 0.0, 0.0], [0.0, 8.707, 0.0], [-0.504, -3.321, 34.501]], "species": ["Pb", "Pb", "Pb", "Pb", "Pb", "Pb", "Pb", "C", "C", "C", "Si", "Si", "Si", "Si", "C", "C", "Si", "C", "C", "Si", "C", "Si", "Si", "Si", "C", "Si", "C", "Si", "C", "Si", "C", "Si", "C", "Si", "C", "Si", "C", "Si", "C", "Si", "C", "Si", "C", "Si", "C", "Si", "C", "Si", "C", "Si", "C", "Si", "C", "Si", "C", "Si", "C", "Si", "C", "Si", "C", "Si", "C", "Si", "C", "Si", "C", "Si", "C", "Si", "C", "Si", "C", "Si", "C", "Si", "C", "Si", "C", "Si", "C", "Si", "C", "Si", "C", "Si", "C", "Si", "Si", "Si", "Si", "C", "C", "C", "C", "Si", "Si", "C", "Si", "Si", "C", "C", "C", "Pb", "Pb", "Pb", "Pb", "Pb", "Pb", "Pb", "Pb", "Pb", "Pb", "Pb", "Pb", "Pb", "Pb", "Pb", "Pb", "Pb", "Pb"], "cartesian_positions_angstrom": [[0.535, 5.069, -13.432], [2.718, 2.413, -13.138], [4.796, 7.928, -13.149], [3.047, 4.653, -10.463], [3.142, 0.369, -10.365], [0.072, 0.408, -10.367], [6.11, 4.807, -10.261], [3.066, 3.255, -8.473], [3.088, 7.58, -8.461], [0.011, 7.629, -8.45], [1.532, 6.573, -8.438], [4.6, 2.214, -8.441], [4.644, 6.578, -8.428], [1.531, 2.22, -8.431], [6.144, 3.243, -8.451], [1.536, 5.433, -6.939], [3.077, 4.352, -6.95], [4.614, 1.08, -6.937], [4.621, 5.432, -6.935], [3.08, -0.012, -6.944], [1.544, 1.08, -6.933], [0.002, 0.005, -6.933], [-0.001, 4.345, -6.932], [4.618, 6.532, -5.386], [3.08, 3.27, -5.396], [4.616, 2.179, -5.387], [3.078, 7.617, -5.392], [1.538, 6.532, -5.388], [6.158, 3.262, -5.388], [1.544, 2.18, -5.386], [6.156, 7.621, -5.39], [0.0, 0.0, -3.848], [4.618, 5.442, -3.848], [0.0, 4.354, -3.848], [4.618, 1.088, -3.848], [3.079, 0.0, -3.848], [1.539, 5.442, -3.848], [3.079, 4.354, -3.848], [1.539, 1.088, -3.848], [1.539, 2.177, -2.309], [0.0, 7.619, -2.309], [1.539, 6.531, -2.309], [0.0, 3.265, -2.309], [4.618, 2.177, -2.309], [3.079, 7.619, -2.309], [4.618, 6.531, -2.309], [3.079, 3.265, -2.309], [3.079, 4.354, -0.77], [1.539, 1.088, -0.77], [3.079, 0.0, -0.77], [1.539, 5.442, -0.77], [6.157, 4.354, -0.77], [4.618, 1.088, -0.77], [6.157, 0.0, -0.77], [4.618, 5.442, -0.77], [4.618, 6.531, 0.77], [3.079, 3.265, 0.77], [4.618, 2.177, 0.77], [3.079, 7.619, 0.77], [1.539, 6.531, 0.77], [0.0, 3.265, 0.77], [1.539, 2.177, 0.77], [0.0, 7.619, 0.77], [0.0, 0.0, 2.309], [4.618, 5.442, 2.309], [0.0, 4.354, 2.309], [4.618, 1.088, 2.309], [3.079, 0.0, 2.309], [1.539, 5.442, 2.309], [3.079, 4.354, 2.309], [1.539, 1.088, 2.309], [1.539, 2.177, 3.848], [0.0, 7.619, 3.848], [1.539, 6.531, 3.848], [0.0, 3.265, 3.848], [4.618, 2.177, 3.848], [3.079, 7.619, 3.848], [4.618, 6.531, 3.848], [3.079, 3.265, 3.848], [3.08, 4.355, 5.388], [1.538, 1.085, 5.388], [3.079, 0.0, 5.389], [1.54, 5.442, 5.389], [0.001, 4.356, 5.387], [4.617, 1.088, 5.391], [-0.002, 0.0, 5.389], [4.619, 5.441, 5.391], [1.542, 2.164, 6.938], [1.538, 6.529, 6.938], [4.618, 2.169, 6.943], [4.615, 6.525, 6.944], [0.001, 3.252, 6.934], [3.081, 7.608, 6.935], [3.077, 3.254, 6.936], [6.155, 7.607, 6.936], [6.144, 4.407, 8.418], [3.062, 4.399, 8.431], [1.552, 1.051, 8.446], [6.161, 0.027, 8.445], [3.1, 0.025, 8.447], [1.524, 5.435, 8.456], [4.63, 1.072, 8.463], [4.602, 5.43, 8.466], [1.595, 2.574, 10.302], [4.696, 2.595, 10.344], [1.486, 6.915, 10.363], [4.56, 6.864, 10.44], [3.141, 1.556, 13.04], [1.249, 4.698, 12.961], [2.163, 7.451, 14.494], [4.286, 4.594, 14.305], [6.249, 1.727, 14.386], [5.211, 7.524, 16.069], [1.18, 4.638, 16.356], [3.192, 1.8, 16.349], [2.158, 7.544, 17.895], [4.297, 4.691, 17.833], [6.245, 1.677, 17.74], [5.2, 7.52, 19.722], [1.219, 4.815, 19.903], [3.139, 1.841, 19.718]]}, "structure_relaxed_in_r2scan": {"lattice_angstrom": [[6.157, 0.0, 0.0], [0.0, 8.707, 0.0], [-0.516, -3.23, 34.507]], "species": ["Pb", "Pb", "Pb", "Pb", "Pb", "Pb", "Pb", "C", "C", "C", "Si", "Si", "Si", "Si", "C", "C", "Si", "C", "C", "Si", "C", "Si", "Si", "Si", "C", "Si", "C", "Si", "C", "Si", "C", "Si", "C", "Si", "C", "Si", "C", "Si", "C", "Si", "C", "Si", "C", "Si", "C", "Si", "C", "Si", "C", "Si", "C", "Si", "C", "Si", "C", "Si", "C", "Si", "C", "Si", "C", "Si", "C", "Si", "C", "Si", "C", "Si", "C", "Si", "C", "Si", "C", "Si", "C", "Si", "C", "Si", "C", "Si", "C", "Si", "C", "Si", "C", "Si", "C", "Si", "Si", "Si", "Si", "C", "C", "C", "C", "Si", "Si", "C", "Si", "Si", "C", "C", "C", "Pb", "Pb", "Pb", "Pb", "Pb", "Pb", "Pb", "Pb", "Pb", "Pb", "Pb", "Pb", "Pb", "Pb", "Pb", "Pb", "Pb", "Pb"], "cartesian_positions_angstrom": [[0.454, 4.905, -13.331], [2.698, 2.363, -13.114], [4.777, 7.879, -13.078], [3.055, 4.734, -10.448], [3.113, 0.391, -10.333], [0.05, 0.465, -10.334], [6.108, 4.828, -10.211], [3.072, 3.268, -8.496], [3.089, 7.574, -8.482], [0.014, 7.644, -8.461], [1.526, 6.57, -8.449], [4.604, 2.21, -8.458], [4.655, 6.581, -8.438], [1.536, 2.227, -8.44], [6.147, 3.247, -8.442], [1.536, 5.439, -6.934], [3.079, 4.355, -6.955], [4.612, 1.085, -6.935], [4.623, 5.44, -6.931], [3.081, -0.014, -6.944], [1.548, 1.084, -6.934], [0.002, 0.011, -6.935], [-0.001, 4.348, -6.924], [4.619, 6.532, -5.387], [3.08, 3.273, -5.396], [4.614, 2.178, -5.391], [3.078, 7.618, -5.391], [1.538, 6.532, -5.389], [6.158, 3.262, -5.384], [1.545, 2.179, -5.389], [6.157, 7.624, -5.39], [0.0, 0.0, -3.848], [4.618, 5.442, -3.848], [0.0, 4.354, -3.848], [4.618, 1.088, -3.848], [3.079, 0.0, -3.848], [1.539, 5.442, -3.848], [3.079, 4.354, -3.848], [1.539, 1.088, -3.848], [1.539, 2.177, -2.309], [0.0, 7.619, -2.309], [1.539, 6.531, -2.309], [0.0, 3.265, -2.309], [4.618, 2.177, -2.309], [3.079, 7.619, -2.309], [4.618, 6.531, -2.309], [3.079, 3.265, -2.309], [3.079, 4.354, -0.77], [1.539, 1.088, -0.77], [3.079, 0.0, -0.77], [1.539, 5.442, -0.77], [6.157, 4.354, -0.77], [4.618, 1.088, -0.77], [6.157, 0.0, -0.77], [4.618, 5.442, -0.77], [4.618, 6.531, 0.77], [3.079, 3.265, 0.77], [4.618, 2.177, 0.77], [3.079, 7.619, 0.77], [1.539, 6.531, 0.77], [0.0, 3.265, 0.77], [1.539, 2.177, 0.77], [0.0, 7.619, 0.77], [0.0, 0.0, 2.309], [4.618, 5.442, 2.309], [0.0, 4.354, 2.309], [4.618, 1.088, 2.309], [3.079, 0.0, 2.309], [1.539, 5.442, 2.309], [3.079, 4.354, 2.309], [1.539, 1.088, 2.309], [1.539, 2.177, 3.848], [0.0, 7.619, 3.848], [1.539, 6.531, 3.848], [0.0, 3.265, 3.848], [4.618, 2.177, 3.848], [3.079, 7.619, 3.848], [4.618, 6.531, 3.848], [3.079, 3.265, 3.848], [3.079, 4.354, 5.388], [1.54, 1.087, 5.384], [3.082, 0.001, 5.388], [1.54, 5.445, 5.391], [0.001, 4.356, 5.386], [4.619, 1.093, 5.391], [-0.001, 0.001, 5.388], [4.618, 5.441, 5.388], [1.541, 2.166, 6.932], [1.543, 6.533, 6.94], [4.617, 2.175, 6.944], [4.619, 6.524, 6.937], [0.005, 3.261, 6.932], [3.084, 7.613, 6.927], [3.077, 3.261, 6.93], [6.155, 7.611, 6.927], [6.17, 4.42, 8.424], [3.079, 4.395, 8.445], [1.535, 1.048, 8.446], [6.143, 0.026, 8.445], [3.086, 0.03, 8.446], [1.549, 5.453, 8.479], [4.615, 1.081, 8.476], [4.623, 5.436, 8.474], [1.545, 2.592, 10.252], [4.646, 2.647, 10.315], [1.559, 6.977, 10.353], [4.637, 6.919, 10.382], [3.088, 1.821, 13.062], [1.132, 4.721, 12.941], [2.188, 7.474, 14.547], [4.174, 4.58, 14.491], [6.359, 1.694, 14.657], [5.215, 7.481, 16.172], [1.075, 4.666, 16.185], [3.299, 1.694, 16.313], [2.171, 7.494, 17.982], [4.21, 4.645, 17.936], [6.352, 1.691, 17.894], [5.206, 7.441, 19.844], [1.134, 4.687, 19.647], [3.107, 1.849, 19.647]]}}, {"contact_face": "(110)", "contact_strains_percent": [6.7, 6.7], "area_angstrom2": 40.2, "formula": "C42Pb18Si42", "electron_barrier_eV": 0.52, "hole_barrier_eV": 1.7, "interface_energy_J_per_m2": 2.18, "k_mesh": [6, 4, 1], "largest_force_eV_per_angstrom": 0.066, "relaxation_settled": true, "thickest_mixed_layer_angstrom": 0.0, "contact_atoms": 18, "contact_atoms_over_3.6_angstrom_from_the_semiconductors": 12, "structure_from_the_learned_potential": {"lattice_angstrom": [[3.079, 4.354, 0.0], [-6.157, 4.354, 0.0], [1.146, 0.581, 37.079]], "species": ["Pb", "Pb", "Pb", "Pb", "Pb", "C", "C", "C", "Si", "Si", "Si", "C", "C", "C", "Si", "Si", "Si", "Si", "C", "Si", "C", "Si", "C", "Si", "C", "Si", "C", "Si", "C", "Si", "C", "Si", "C", "Si", "C", "Si", "C", "Si", "C", "Si", "C", "Si", "C", "Si", "C", "Si", "C", "Si", "C", "Si", "C", "Si", "C", "Si", "C", "Si", "C", "Si", "C", "Si", "C", "Si", "C", "Si", "C", "Si", "Si", "Si", "C", "C", "C", "C", "C", "C", "Si", "Si", "Si", "Si", "C", "C", "Si", "C", "Si", "Si", "Si", "C", "Si", "C", "C", "Pb", "Pb", "Pb", "Pb", "Pb", "Pb", "Pb", "Pb", "Pb", "Pb", "Pb", "Pb", "Pb"], "cartesian_positions_angstrom": [[1.576, 4.596, -13.371], [-1.604, 7.116, -12.936], [-3.073, 4.675, -10.426], [0.024, 0.418, -10.328], [-0.017, 4.781, -10.339], [-3.078, 7.595, -8.469], [-0.003, 3.245, -8.458], [-3.08, 3.263, -8.45], [1.537, 2.215, -8.44], [-1.528, 6.57, -8.438], [-1.551, 2.224, -8.43], [-4.62, 5.432, -6.938], [1.54, 5.429, -6.937], [-1.537, 5.434, -6.934], [0.0, -0.011, -6.943], [-3.078, 4.355, -6.939], [-0.0, 4.346, -6.939], [-1.537, 6.533, -5.387], [-3.078, 3.267, -5.391], [-4.619, 6.531, -5.388], [-3.079, 7.618, -5.393], [-1.54, 2.177, -5.387], [-0.001, 3.264, -5.39], [-3.079, 4.354, -3.848], [-1.539, 5.442, -3.848], [-6.157, 4.354, -3.848], [-4.618, 5.442, -3.848], [0.0, 4.354, -3.848], [-1.539, 1.088, -3.848], [-1.539, 6.531, -2.309], [-3.079, 3.265, -2.309], [-4.618, 6.531, -2.309], [-3.079, 7.619, -2.309], [-1.539, 2.177, -2.309], [0.0, 3.265, -2.309], [-3.079, 4.354, -0.77], [-1.539, 5.442, -0.77], [-6.157, 4.354, -0.77], [-4.618, 5.442, -0.77], [0.0, 4.354, -0.77], [-1.539, 1.088, -0.77], [-1.539, 6.531, 0.77], [-3.079, 3.265, 0.77], [-4.618, 6.531, 0.77], [-3.079, 7.619, 0.77], [-1.539, 2.177, 0.77], [0.0, 3.265, 0.77], [-3.079, 4.354, 2.309], [-1.539, 5.442, 2.309], [-6.157, 4.354, 2.309], [-4.618, 5.442, 2.309], [0.0, 4.354, 2.309], [-1.539, 1.088, 2.309], [-1.539, 6.531, 3.848], [-3.079, 3.265, 3.848], [-4.618, 6.531, 3.848], [-3.079, 7.619, 3.848], [-1.539, 2.177, 3.848], [0.0, 3.265, 3.848], [-3.079, 4.352, 5.391], [-1.54, 5.442, 5.391], [-6.159, 4.352, 5.39], [-4.619, 5.44, 5.388], [-0.0, 4.354, 5.388], [-1.539, 1.089, 5.389], [-1.539, 2.177, 6.93], [1.537, 2.174, 6.929], [-1.54, 6.528, 6.935], [-0.0, 3.264, 6.929], [-3.081, 7.614, 6.932], [-3.08, 3.263, 6.935], [-1.54, 1.089, 8.47], [-4.62, 5.438, 8.47], [-1.54, 5.438, 8.478], [0.002, 4.354, 8.468], [-0.003, -0.002, 8.469], [-3.08, 4.352, 8.475], [-1.541, 2.178, 10.019], [0.002, 3.254, 10.013], [-3.082, 3.254, 10.024], [1.538, 2.163, 10.018], [-3.08, 7.602, 10.018], [-1.54, 6.518, 10.031], [0.005, 4.396, 11.509], [-0.013, 0.046, 11.505], [-1.542, 1.081, 11.521], [-3.076, 4.381, 11.536], [-4.621, 5.417, 11.542], [-1.54, 5.418, 11.556], [1.492, 2.644, 13.356], [-1.528, 6.933, 13.446], [-1.564, 2.43, 13.55], [-0.474, 4.695, 16.037], [-3.5, 6.121, 16.237], [-0.362, 0.553, 17.258], [-3.455, 3.162, 17.598], [-0.359, 4.124, 19.329], [-3.496, 6.483, 19.497], [-3.355, 2.878, 20.834], [-0.421, 1.017, 20.495], [-3.35, 6.361, 22.714], [-0.506, 4.292, 22.718]]}, "structure_relaxed_in_r2scan": {"lattice_angstrom": [[3.079, 4.354, 0.0], [-6.157, 4.354, 0.0], [1.213, 0.57, 37.103]], "species": ["Pb", "Pb", "Pb", "Pb", "Pb", "C", "C", "C", "Si", "Si", "Si", "C", "C", "C", "Si", "Si", "Si", "Si", "C", "Si", "C", "Si", "C", "Si", "C", "Si", "C", "Si", "C", "Si", "C", "Si", "C", "Si", "C", "Si", "C", "Si", "C", "Si", "C", "Si", "C", "Si", "C", "Si", "C", "Si", "C", "Si", "C", "Si", "C", "Si", "C", "Si", "C", "Si", "C", "Si", "C", "Si", "C", "Si", "C", "Si", "Si", "Si", "C", "C", "C", "C", "C", "C", "Si", "Si", "Si", "Si", "C", "C", "Si", "C", "Si", "Si", "Si", "C", "Si", "C", "C", "Pb", "Pb", "Pb", "Pb", "Pb", "Pb", "Pb", "Pb", "Pb", "Pb", "Pb", "Pb", "Pb"], "cartesian_positions_angstrom": [[1.653, 4.543, -13.349], [-1.62, 7.142, -13.005], [-3.071, 4.688, -10.387], [0.018, 0.404, -10.329], [-0.014, 4.748, -10.349], [-3.074, 7.606, -8.47], [-0.0, 3.247, -8.466], [-3.079, 3.265, -8.458], [1.544, 2.22, -8.438], [-1.531, 6.566, -8.442], [-1.548, 2.221, -8.433], [-4.618, 5.437, -6.931], [1.539, 5.432, -6.932], [-1.537, 5.438, -6.928], [0.002, -0.004, -6.938], [-3.077, 4.357, -6.936], [-0.001, 4.35, -6.939], [-1.538, 6.534, -5.387], [-3.078, 3.268, -5.388], [-4.619, 6.533, -5.388], [-3.078, 7.62, -5.388], [-1.539, 2.179, -5.388], [-0.0, 3.266, -5.389], [-3.079, 4.354, -3.848], [-1.539, 5.442, -3.848], [-6.157, 4.354, -3.848], [-4.618, 5.442, -3.848], [0.0, 4.354, -3.848], [-1.539, 1.088, -3.848], [-1.539, 6.531, -2.309], [-3.079, 3.265, -2.309], [-4.618, 6.531, -2.309], [-3.079, 7.619, -2.309], [-1.539, 2.177, -2.309], [0.0, 3.265, -2.309], [-3.079, 4.354, -0.77], [-1.539, 5.442, -0.77], [-6.157, 4.354, -0.77], [-4.618, 5.442, -0.77], [0.0, 4.354, -0.77], [-1.539, 1.088, -0.77], [-1.539, 6.531, 0.77], [-3.079, 3.265, 0.77], [-4.618, 6.531, 0.77], [-3.079, 7.619, 0.77], [-1.539, 2.177, 0.77], [0.0, 3.265, 0.77], [-3.079, 4.354, 2.309], [-1.539, 5.442, 2.309], [-6.157, 4.354, 2.309], [-4.618, 5.442, 2.309], [0.0, 4.354, 2.309], [-1.539, 1.088, 2.309], [-1.539, 6.531, 3.848], [-3.079, 3.265, 3.848], [-4.618, 6.531, 3.848], [-3.079, 7.619, 3.848], [-1.539, 2.177, 3.848], [0.0, 3.265, 3.848], [-3.08, 4.353, 5.39], [-1.541, 5.443, 5.39], [-6.159, 4.353, 5.389], [-4.619, 5.442, 5.388], [-0.001, 4.354, 5.388], [-1.541, 1.089, 5.388], [-1.541, 2.176, 6.929], [1.535, 2.175, 6.929], [-1.542, 6.528, 6.933], [-0.002, 3.265, 6.927], [-3.082, 7.616, 6.93], [-3.081, 3.264, 6.931], [-1.542, 1.09, 8.468], [-4.624, 5.438, 8.468], [-1.543, 5.44, 8.474], [-0.002, 4.356, 8.466], [-0.006, -0.002, 8.469], [-3.083, 4.353, 8.472], [-1.545, 2.184, 10.014], [-0.003, 3.259, 10.004], [-3.087, 3.259, 10.016], [1.531, 2.166, 10.015], [-3.086, 7.602, 10.016], [-1.542, 6.52, 10.028], [0.004, 4.391, 11.516], [-0.019, 0.049, 11.504], [-1.547, 1.09, 11.528], [-3.081, 4.385, 11.535], [-4.629, 5.418, 11.545], [-1.544, 5.424, 11.563], [1.45, 2.619, 13.366], [-1.566, 6.92, 13.445], [-1.602, 2.436, 13.519], [-0.414, 4.797, 16.001], [-3.531, 6.082, 16.255], [-0.381, 0.508, 17.328], [-3.337, 3.215, 17.639], [-0.284, 4.101, 19.314], [-3.448, 6.534, 19.487], [-3.32, 2.769, 20.829], [-0.39, 1.086, 20.515], [-3.341, 6.365, 22.71], [-0.567, 4.328, 22.683]]}}], "run_times": ["structure search with the learned potential PET-MAD, 3 runs (102 to 121 atoms): 424 to 1,042 s each on 16 vCPUs (AMD EPYC).", "r²SCAN relaxation in our DFT code, 3 runs (102 to 121 atoms): 134 to 245 s each on 16 vCPUs (Intel Xeon).", "r²SCAN single point in our DFT code (119 atoms): 273 s on 16 vCPUs (AMD EPYC).", "r²SCAN single point in our DFT code, 2 runs (102 to 121 atoms): 66 to 178 s each on 16 vCPUs (AMD EPYC, Intel Xeon)."]}